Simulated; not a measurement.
{"material": "amorphous SiO₂/largely crystalline HfO₂ with an oxide layer of 50% Be and 50% Ga", "family": "dipole layers between amorphous silica and largely crystalline hafnia", "design": {"dopant": "Be", "codopant": "Ga", "share": 50}, "added_cations_1e14_per_cm2": {"Be": 3.63, "Ga": 3.63}, "method": "Learned potentials made this structure. NEP89 quenched the two films, and PET-MAD relaxed them, and then, with every mass set to 25 u, melted the middle of the stack at 5000 K, held it at 3200 K for 4.5 ps, cooled it to 1400 K in 9 ps and then to 100 K, and relaxed it. r²SCAN at 500 eV (PAW, Γ point, dipole correction) then relaxed it for up to 12 steps, towards 0.12 eV/Å. Atoms tagged 0 stayed where the potentials put them, and those tagged 2 moved as one body. The undoped stacks' and crystalline oxides' values were calculated beforehand in the DFT code, with the same PAW files. A threshold shift is the vacuum step of a blank, which is the same stack with a layer of HfO₂, less this stack's.", "check_against_measurements": "This method missed its check: for six elements, differences between mean shifts were 0.32 V off, where 0.25 was allowed and predicting no change gives 0.44. That supports a large change's direction, and not its size. The other quantities are unchecked. No measured shift was compared for Be. No measured shift was compared for Ga.", "limits": "There is no silicon channel, gate metal or fixed charge, and the layer was put at the interface by hand. The potentials have no explicit long-range electrostatics. PET-MAD's energies favour large dipoles more than r²SCAN's do, so it probably exaggerates differences between layers. The slab's free faces can set its gap. The melt's height is fixed by an assumed volume for each oxide, which the added thickness mostly repeats.", "note": "This is one small glass. Its step scatters from glass to glass by 0.6 to 1.2 V, depending on the layer, so only the mean of many is a prediction. A state's shares are as the DFT code divides it among the atoms, and another division would give other shares.", "zero_of_the_shifts": "The blank only adds HfO₂ to HfO₂, which should shift nothing, yet its vacuum step lies 0.26 ± 0.05 V from that of the stack with no layer, for an unknown cause. So the zero of these shifts is unsure by about that much, and those from the blank were mostly more negative than the measured ones.", "threshold_shift_of_all_cells_V": {"mean": 0.03, "standard_error": 0.076, "cells": 126, "mean_from_the_stack_with_no_layer": 0.293}, "r2SCAN": {"vacuum_step_hafnia_less_silica_eV": -0.798, "slab_gap_eV": 4.268, "highest_filled_state_shares": {"Si": 0.0, "O": 0.95, "Hf": 0.05, "Be": 0.0, "Ga": 0.0}, "lowest_empty_state_shares": {"Si": 0.04, "O": 0.51, "Hf": 0.24, "Be": 0.01, "Ga": 0.2}, "threshold_shift_V": -0.73, "largest_force_left_eV_per_angstrom": 0.065, "dopants": {"Be": {"effective_coordination_number": 3.63, "oxygen_bond_angstrom": 1.604, "share_of_its_oxygens_on_Si": 0.46, "share_of_its_oxygens_on_Hf": 0.85}, "Ga": {"effective_coordination_number": 4.29, "oxygen_bond_angstrom": 1.869, "share_of_its_oxygens_on_Si": 0.29, "share_of_its_oxygens_on_Hf": 0.71}}, "Si_O_Si_bridges": 41, "oxygens_on_one_Si": 14, "O_O_bonds": 0}, "structure_from_the_learned_potentials": {"cell_angstrom": [10.5, 10.5, 28.0], "elements": "Si O O O O O O O O O Si O Si O O Si Si Si O O O O Si O O O O O Si O O Si O O O Si Si O O O O O O O O Si O Si O O Si Si Si O Si Si Si Si O O Si O O Si O O O Si O O Si O O O Hf Hf Hf O O Hf Hf O O O O Hf O O O Hf O O Hf O O O Hf O O Hf Hf Hf O Hf O O O O Hf O Hf O O O Hf Hf O O O O Hf O Hf O Hf O O O O Hf O O O O O O O Hf O O O O Hf Hf O Be O O O Ga O Ga Be Ga Ga Be O O Be O O O", "tags": "101111111000101100001001001001001111110001001000101111111000110011000111211211111111222211121212121221211221222221112122212122121222112111211222111111111111111111", "positions_angstrom": [[6.718, 4.305, 11.508], [1.604, 3.578, 8.612], [9.129, 1.556, 9.552], [2.558, 0.749, 12.623], [10.117, 3.699, 10.444], [8.099, 9.719, 9.857], [7.575, 10.426, 12.371], [5.89, 4.706, 10.182], [5.575, 9.62, 10.665], [5.848, 6.997, 8.975], [1.526, 3.075, 7.079], [8.261, 9.441, 5.348], [9.123, 2.498, 10.83], [1.726, 1.472, 7.014], [9.77, 7.046, 12.076], [0.446, 8.27, 11.805], [8.939, 3.014, 5.994], [4.393, 4.19, 7.021], [9.164, 0.213, 7.471], [5.529, 4.785, 5.962], [3.889, 1.033, 10.336], [5.599, 0.946, 6.176], [9.341, 0.075, 5.853], [10.423, 9.518, 12.652], [7.541, 5.536, 7.532], [2.897, 3.779, 6.415], [5.834, 4.079, 12.788], [0.413, 10.182, 5.591], [8.28, 0.438, 8.791], [1.836, 7.518, 12.183], [4.138, 5.215, 8.254], [7.196, 8.347, 5.98], [1.543, 5.349, 10.663], [7.316, 7.977, 11.642], [1.372, 0.47, 10.147], [4.187, 2.117, 16.55], [1.566, 9.492, 9.467], [7.831, 5.444, 11.845], [1.435, 9.415, 7.831], [3.192, 10.084, 5.943], [8.231, 4.339, 5.291], [9.62, 1.665, 12.165], [5.116, 2.912, 7.717], [6.744, 0.899, 8.506], [8.494, 6.758, 9.646], [7.1, 5.345, 5.972], [7.702, 2.66, 7.018], [7.386, 6.855, 8.476], [3.065, 9.045, 9.944], [7.171, 6.848, 5.292], [1.203, 3.859, 10.161], [4.861, 5.812, 9.594], [2.462, 1.27, 11.095], [7.623, 2.992, 11.159], [4.324, 10.074, 9.767], [8.336, 6.815, 11.241], [7.105, 9.495, 11.13], [1.708, 10.411, 6.575], [7.702, 8.119, 7.509], [9.097, 1.572, 5.202], [7.128, 7.4, 15.125], [2.581, 5.27, 13.171], [4.488, 10.1, 8.172], [6.295, 1.896, 7.315], [0.478, 8.528, 10.194], [1.535, 0.213, 17.067], [5.653, 8.899, 5.998], [4.717, 10.113, 6.563], [10.487, 3.394, 6.505], [2.046, 2.824, 11.074], [2.515, 6.059, 11.76], [3.893, 6.255, 10.843], [4.734, 5.962, 22.798], [1.176, 5.9, 19.07], [3.956, 8.162, 15.275], [6.173, 9.465, 21.271], [9.478, 2.579, 13.99], [3.789, 5.814, 18.592], [1.558, 7.76, 17.245], [1.092, 0.198, 15.148], [2.898, 7.707, 18.747], [0.431, 6.402, 15.123], [6.262, 2.528, 19.199], [9.088, 5.163, 18.04], [2.292, 5.964, 22.746], [0.923, 2.464, 21.266], [9.985, 9.463, 22.797], [5.058, 0.714, 20.98], [4.387, 7.937, 17.178], [2.368, 4.238, 18.505], [9.43, 7.9, 18.029], [10.307, 7.714, 20.983], [6.559, 0.918, 17.974], [5.059, 7.713, 20.984], [5.073, 9.798, 14.585], [10.308, 4.214, 20.982], [6.819, 0.37, 14.439], [2.292, 2.464, 22.739], [5.602, 7.142, 14.666], [8.839, 4.212, 22.375], [6.176, 2.463, 21.276], [5.069, 5.885, 17.021], [9.985, 5.963, 22.797], [7.54, 7.764, 18.623], [5.453, 1.537, 13.444], [5.058, 4.212, 20.983], [2.334, 0.711, 20.784], [1.399, 4.669, 16.734], [0.924, 5.964, 21.271], [2.293, 9.467, 22.744], [3.586, 4.211, 22.372], [7.544, 2.466, 22.753], [7.586, 4.209, 20.79], [6.455, 4.43, 16.771], [7.494, 4.11, 18.549], [0.098, 6.169, 17.298], [7.586, 0.719, 20.791], [1.682, 2.44, 19.037], [7.585, 7.713, 20.79], [4.734, 9.463, 22.795], [3.586, 0.712, 22.369], [7.516, 0.037, 16.407], [6.173, 5.962, 21.273], [8.982, 0.471, 14.315], [3.588, 7.712, 22.373], [7.543, 9.467, 22.744], [6.674, 9.528, 18.946], [2.336, 4.215, 20.785], [4.317, 1.069, 17.823], [8.838, 7.713, 22.374], [9.987, 2.462, 22.795], [10.307, 0.713, 20.979], [2.536, 9.42, 14.624], [7.93, 2.475, 17.372], [4.734, 2.461, 22.798], [3.678, 9.423, 19.189], [7.468, 2.701, 14.561], [2.567, 0.5, 18.77], [7.544, 5.964, 22.746], [0.571, 2.077, 14.921], [1.068, 9.509, 19.221], [2.336, 7.713, 20.789], [0.923, 9.464, 21.27], [8.839, 0.713, 22.374], [10.023, 4.332, 13.432], [7.005, 3.014, 16.133], [7.712, 8.842, 14.696], [6.462, 5.999, 19.024], [3.236, 1.574, 15.359], [3.88, 0.619, 13.873], [5.765, 1.926, 16.137], [9.673, 6.021, 13.828], [6.143, 2.891, 13.602], [1.994, 5.374, 14.936], [0.317, 9.149, 17.603], [8.719, 9.823, 15.531], [3.515, 6.11, 15.642], [8.131, 6.247, 14.678], [9.214, 0.06, 12.758], [10.148, 9.498, 15.943], [3.834, 3.588, 17.143], [6.903, 7.229, 16.774]]}, "structure_after_r2SCAN": {"cell_angstrom": [10.5, 10.5, 28.0], "elements": "Si O O O O O O O O O Si O Si O O Si Si Si O O O O Si O O O O O Si O O Si O O O Si Si O O O O O O O O Si O Si O O Si Si Si O Si Si Si Si O O Si O O Si O O O Si O O Si O O O Hf Hf Hf O O Hf Hf O O O O Hf O O O Hf O O Hf O O O Hf O O Hf Hf Hf O Hf O O O O Hf O Hf O O O Hf Hf O O O O Hf O Hf O Hf O O O O Hf O O O O O O O Hf O O O O Hf Hf O Be O O O Ga O Ga Be Ga Ga Be O O Be O O O", "tags": "101111111000101100001001001001001111110001001000101111111000110011000111211211111111222211121212121221211221222221112122212122121222112111211222111111111111111111", "positions_angstrom": [[6.731, 4.267, 11.476], [1.604, 3.578, 8.612], [9.134, 1.553, 9.531], [2.588, 0.745, 12.618], [10.104, 3.729, 10.375], [8.122, 9.667, 9.784], [7.742, 10.389, 12.263], [5.928, 4.675, 10.134], [5.613, 9.643, 10.67], [5.848, 6.997, 8.975], [1.526, 3.075, 7.079], [8.261, 9.441, 5.348], [9.16, 2.504, 10.801], [1.726, 1.472, 7.014], [9.82, 7.011, 11.997], [0.522, 8.197, 11.737], [8.939, 3.014, 5.994], [4.393, 4.19, 7.021], [9.164, 0.213, 7.471], [5.529, 4.785, 5.962], [3.889, 1.032, 10.33], [5.599, 0.946, 6.176], [9.341, 0.075, 5.853], [10.588, 9.494, 12.553], [7.541, 5.536, 7.532], [2.897, 3.779, 6.415], [5.822, 3.974, 12.727], [0.413, 10.182, 5.591], [8.28, 0.438, 8.791], [1.888, 7.429, 12.157], [4.138, 5.215, 8.254], [7.196, 8.347, 5.98], [1.58, 5.346, 10.583], [7.331, 7.944, 11.596], [1.382, 0.434, 10.137], [4.49, 1.968, 16.335], [1.603, 9.466, 9.453], [7.829, 5.418, 11.821], [1.435, 9.415, 7.831], [3.192, 10.084, 5.943], [8.231, 4.339, 5.291], [9.751, 1.637, 12.065], [5.116, 2.912, 7.717], [6.744, 0.899, 8.506], [8.511, 6.732, 9.624], [7.1, 5.345, 5.972], [7.702, 2.66, 7.018], [7.386, 6.855, 8.476], [3.104, 9.037, 9.951], [7.171, 6.848, 5.292], [1.197, 3.852, 10.145], [4.897, 5.789, 9.571], [2.455, 1.257, 11.084], [7.658, 2.962, 11.15], [4.351, 10.079, 9.771], [8.356, 6.778, 11.22], [7.16, 9.464, 11.076], [1.708, 10.411, 6.575], [7.702, 8.119, 7.509], [9.097, 1.572, 5.202], [7.4, 7.3, 14.928], [2.702, 5.118, 13.013], [4.488, 10.1, 8.172], [6.295, 1.896, 7.315], [0.546, 8.442, 10.13], [1.829, 0.055, 16.776], [5.653, 8.899, 5.998], [4.717, 10.113, 6.563], [10.487, 3.394, 6.505], [2.012, 2.801, 11.061], [2.578, 5.998, 11.682], [3.95, 6.256, 10.806], [5.14, 5.789, 22.524], [1.537, 5.757, 18.81], [4.185, 7.993, 15.046], [6.579, 9.292, 20.997], [9.663, 2.512, 13.92], [4.131, 5.679, 18.317], [1.928, 7.611, 16.911], [1.349, 0.145, 14.835], [3.232, 7.583, 18.471], [0.689, 6.214, 14.942], [6.634, 2.378, 18.938], [9.433, 5.017, 17.795], [2.698, 5.791, 22.472], [1.328, 2.291, 20.992], [10.391, 9.291, 22.523], [5.464, 0.542, 20.706], [4.693, 7.794, 16.905], [2.733, 4.088, 18.262], [9.793, 7.766, 17.745], [10.713, 7.541, 20.709], [6.884, 0.747, 17.772], [5.465, 7.54, 20.71], [5.345, 9.628, 14.432], [10.714, 4.042, 20.708], [7.025, 0.253, 14.31], [2.698, 2.291, 22.465], [5.872, 6.999, 14.497], [9.244, 4.039, 22.101], [6.582, 2.291, 21.002], [5.384, 5.746, 16.728], [10.391, 5.79, 22.523], [7.911, 7.602, 18.376], [5.616, 1.357, 13.253], [5.464, 4.04, 20.709], [2.74, 0.538, 20.51], [1.718, 4.491, 16.517], [1.33, 5.792, 20.997], [2.698, 9.294, 22.47], [3.992, 4.038, 22.098], [7.949, 2.293, 22.479], [7.992, 4.036, 20.516], [6.759, 4.287, 16.507], [7.835, 3.965, 18.265], [0.432, 6.038, 17.08], [7.992, 0.546, 20.517], [2.034, 2.281, 18.78], [7.991, 7.54, 20.516], [5.139, 9.29, 22.521], [3.992, 0.539, 22.095], [7.827, -0.15, 16.241], [6.578, 5.789, 20.999], [9.198, 0.415, 14.171], [3.993, 7.539, 22.099], [7.949, 9.294, 22.47], [7.029, 9.352, 18.731], [2.742, 4.042, 20.511], [4.631, 0.945, 17.62], [9.244, 7.54, 22.1], [10.392, 2.289, 22.521], [10.713, 0.54, 20.705], [2.847, 9.359, 14.369], [8.246, 2.344, 17.055], [5.14, 2.288, 22.524], [4.028, 9.287, 18.892], [7.619, 2.602, 14.309], [2.873, 0.341, 18.486], [7.949, 5.792, 22.472], [0.784, 2.025, 14.819], [1.454, 9.276, 18.924], [2.742, 7.54, 20.515], [1.329, 9.291, 20.996], [9.245, 0.54, 22.1], [10.168, 4.212, 13.192], [7.251, 2.876, 15.891], [7.992, 8.727, 14.47], [6.841, 5.834, 18.774], [3.503, 1.456, 15.177], [4.075, 0.411, 13.712], [6.061, 1.732, 15.916], [9.911, 5.889, 13.671], [6.26, 2.73, 13.408], [2.258, 5.164, 14.789], [0.687, 9.006, 17.263], [9.013, 9.7, 15.293], [3.813, 5.927, 15.382], [8.386, 6.12, 14.527], [9.379, 0.047, 12.624], [10.464, 9.353, 15.62], [4.185, 3.451, 16.907], [7.196, 7.12, 16.566]]}, "run_times": ["melt and quench of 2 cells with the learned potential PET-MAD, 64 runs (162 atoms): 2,162 to 5,181 s each on 4 vCPUs (AMD EPYC, Intel Xeon).", "r²SCAN relaxation, 127 runs (162 atoms): 99 to 544 s each on 16 vCPUs (AMD EPYC, Intel Xeon).", "HSE06 single point, 4 runs (162 atoms): 390 to 727 s each on 16 vCPUs (AMD EPYC, Intel Xeon)."]}